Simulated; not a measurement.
{"material": "amorphous B₅₆C₃₉H₅ at 2.531 g/cm³", "family": "covalent amorphous films", "design": {"base": "B", "second": "C", "second_percent": 39, "third": "H", "third_percent": 5, "fourth": null, "fourth_percent": 0, "packing": 92}, "nominal_atomic_percent": {"B": 56.0, "C": 39.0, "H": 5.0}, "method": "One cell of this glass, which learned potentials quenched from the melt and DFT then relaxed. One cell's values scatter about the glass's. Springs hindered gas molecules from forming while it was hot, and where there is Si they also hinder any O from bonding to C or H. The density is an input. So fast a quench leaves far more dangling bonds than a real film has, and the composition may really crystallise or unmix. VASP then calculated the cells in r²SCAN+rVV10 at one k-point, without spin. A cell counts as relaxed if no force is over 0.15 eV/Å. A learned potential proposes how the ions follow a strain or a field, and directions in which it slides are pinned. That can leave one cell's modulus a fifth too high. The moduli are Voigt's averages, an upper bound. Neighbours are counted within 0.4 Å of the sum of their covalent radii but not across four-membered rings, and their means are over the atoms other than hydrogen. The mean bond length averages each kind of bond's median, and leaves out bonds to hydrogen. The formation energy is from the elements' crystals and molecules, whose runs had their own cutoff and k-meshes, with no correction. The electrons' responses are plain r²SCAN's. The spectrum is of independent electrons on a finer mesh, with the empty bands raised by HSE06's shift. The index is at 633 nm, from ε∞ in a finite field, with that spectrum's dispersion. A defect's absorption can pull a cell's index below √ε∞.", "check_against_measurements": {"summary": "Against measurements on deposited films, at their measured densities, this method's mean error, and its root-mean-square error in a change, were: Young's modulus 15% high and 31% (9 cases, and 4 with no value); index 31% high and 76% (10 cases, and 7 with no value); dielectric constant κ 4% low and 23% (13 cases, and 1 with no value). Over amorphous materials of all sorts, they were 1% high and 2% for 50 bond lengths, and 1% high and 13% for 53 coordination numbers. The index did no better than predicting no change. No formation energy or thermal conductivity was compared.", "properties": {"Young's modulus": {"bar": "missed, with an error in a change of 31%, against a bar of 22% and 143% for predicting no change", "least_change_taken_as_resolved": "37%"}, "dielectric constant κ": {"bar": "missed, with an error in a change of 23%, against a bar of 15% and 40% for predicting no change", "least_change_taken_as_resolved": "27%"}, "mean bond length": {"bar": "missed, with an error in a change of 2.7% among films, against a bar of 2% and 22% for predicting no change", "least_change_taken_as_resolved": "4%"}, "mean coordination number": {"bar": "missed, with an error in a change of 13% (15% among films), against a bar of 10% and 69% for predicting no change", "least_change_taken_as_resolved": "17%"}}, "failed": {"refractive index": "an error in a change of 76%, against a bar of 3.5% and 18% for predicting no change"}}, "atoms_in_the_cell": {"B": 59, "C": 41, "H": 5}, "density_g_per_cm3": 2.531, "youngs_modulus_gpa": 349.799, "mean_coordination": 4.47, "mean_bond_length_angstrom": 1.65, "formation_energy_ev_per_atom": 0.334, "pressure_gpa": 7.82, "bulk_modulus_gpa": 224.825, "shear_modulus_gpa": 140.97, "failures": [], "structure_from_the_learned_potential": {"cubic_cell_side_angstrom": 9.065, "positions_angstrom": {"B": [[6.298, 8.179, 2.426], [2.42, 8.488, 2.031], [0.414, 6.504, 6.093], [2.899, 6.158, 7.343], [0.471, 7.051, 3.422], [7.256, 3.457, 1.397], [5.727, 2.385, 8.279], [5.379, 7.709, 8.729], [4.41, 1.146, 3.413], [7.772, 1.574, 4.271], [7.741, 2.686, 8.908], [7.829, 6.783, 0.959], [0.579, 2.41, 6.19], [9.047, 3.715, 3.505], [6.405, 1.091, 6.206], [4.666, 7.936, 4.162], [7.819, 5.956, 5.008], [1.175, 8.977, 4.604], [9.022, 5.942, 7.867], [1.541, 2.815, 3.074], [4.502, 9.047, 7.885], [5.356, 5.327, 6.198], [7.408, 0.248, 1.661], [2.23, 3.288, 5.772], [8.305, 8.678, 5.055], [5.41, 6.972, 1.168], [8.792, 8.488, 2.458], [0.283, 1.264, 4.938], [6.44, 7.544, 6.597], [4.236, 0.783, 5.99], [6.267, 8.695, 4.669], [0.715, 9.013, 0.726], [2.292, 2.731, 8.331], [4.344, 3.046, 6.676], [5.652, 2.83, 1.925], [4.444, 3.885, 2.792], [2.01, 4.673, 7.505], [1.816, 7.312, 6.589], [7.404, 0.038, 3.404], [5.714, 2.972, 4.727], [4.145, 3.573, 1.041], [1.787, 7.172, 8.393], [4.148, 6.47, 5.005], [7.516, 4.74, 3.473], [3.886, 4.677, 4.576], [7.494, 3.222, 6.447], [8.645, 1.431, 2.223], [3.961, 1.005, 0.831], [2.244, 0.985, 7.582], [4.747, 5.582, 3.245], [2.787, 6.646, 1.898], [1.447, 5.728, 2.681], [1.781, 5.558, 1.016], [1.812, 5.544, 6.015], [6.777, 1.817, 1.038], [5.892, 6.618, 4.542], [0.063, 5.18, 1.33], [1.912, 1.71, 5.198], [2.174, 7.263, 3.297]], "C": [[8.858, 3.863, 6.03], [8.343, 4.437, 4.744], [0.459, 7.369, 7.46], [2.69, 2.868, 0.751], [5.133, 1.445, 7.123], [7.125, 8.791, 6.103], [0.604, 1.556, 1.04], [2.275, 8.349, 5.531], [5.02, 7.549, 7.307], [0.115, 2.064, 8.806], [6.634, 6.157, 5.939], [1.744, 2.357, 1.599], [5.131, 2.062, 0.632], [2.719, 0.669, 6.102], [4.255, 6.609, 2.103], [9.057, 2.117, 3.539], [1.59, 4.364, 3.545], [2.301, 4.529, 4.841], [6.716, 6.679, 2.016], [6.808, 3.454, 7.824], [6.424, 5.832, 3.226], [6.92, 2.257, 5.353], [2.199, 5.641, 8.692], [4.317, 6.355, 6.766], [0.929, 1.9, 7.683], [4.722, 8.085, 2.494], [1.176, 8.535, 3.088], [3.142, 0.298, 8.73], [3.813, 0.241, 2.218], [5.021, 2.586, 3.368], [3.093, 7.515, 4.554], [7.264, 4.351, 8.949], [8.426, 8.254, 0.932], [8.193, 5.555, 0.013], [8.804, 7.114, 4.777], [2.946, 3.383, 7.165], [4.877, 0.338, 4.674], [4.909, 3.954, 5.56], [8.334, 4.209, 2.206], [0.502, 4.94, 6.788], [2.125, 8.383, 0.326]], "H": [[6.347, 4.513, 0.522], [8.948, 8.273, 7.57], [5.595, 8.986, 8.798], [2.342, 2.068, 3.982], [4.425, 4.453, 0.279]]}}, "structure_relaxed_by_dft": {"cubic_cell_side_angstrom": 9.065, "positions_angstrom": {"B": [[6.33, 8.18, 2.523], [2.423, 8.504, 2.04], [0.436, 6.513, 6.083], [2.944, 6.123, 7.398], [0.547, 7.045, 3.46], [7.197, 3.507, 1.365], [5.659, 2.405, 8.229], [5.38, 7.699, 8.743], [4.443, 1.13, 3.375], [7.752, 1.571, 4.252], [7.718, 2.702, 8.911], [7.855, 6.812, 0.982], [0.58, 2.415, 6.183], [8.995, 3.673, 3.494], [6.4, 1.088, 6.193], [4.682, 7.891, 4.12], [7.83, 5.939, 4.977], [1.196, 8.992, 4.648], [8.955, 5.931, 7.854], [1.493, 2.768, 3.137], [4.522, 9.029, 7.878], [5.352, 5.307, 6.214], [7.415, 0.291, 1.646], [2.156, 3.292, 5.805], [8.305, 8.66, 5.055], [5.445, 7.008, 1.189], [8.813, 8.508, 2.489], [0.243, 1.229, 4.987], [6.438, 7.532, 6.562], [4.24, 0.789, 5.971], [6.257, 8.689, 4.642], [0.743, 9.039, 0.704], [2.289, 2.758, 8.39], [4.343, 3.084, 6.7], [5.645, 2.851, 1.895], [4.496, 3.851, 2.78], [1.959, 4.653, 7.531], [1.846, 7.277, 6.617], [7.395, 0.103, 3.423], [5.715, 2.968, 4.723], [4.195, 3.547, 0.975], [1.806, 7.13, 8.42], [4.133, 6.458, 5.031], [7.523, 4.709, 3.391], [3.868, 4.668, 4.555], [7.471, 3.243, 6.458], [8.677, 1.426, 2.22], [3.994, 0.973, 0.815], [2.262, 1.01, 7.579], [4.732, 5.551, 3.207], [2.78, 6.659, 1.896], [1.419, 5.744, 2.672], [1.793, 5.552, 1.027], [1.828, 5.537, 6.035], [6.769, 1.801, 1.017], [5.903, 6.58, 4.565], [0.101, 5.092, 1.259], [1.845, 1.675, 5.181], [2.248, 7.303, 3.326]], "C": [[8.837, 3.859, 6.038], [8.404, 4.442, 4.713], [0.467, 7.336, 7.475], [2.695, 2.923, 0.817], [5.142, 1.397, 7.117], [7.116, 8.792, 6.077], [0.619, 1.591, 1.041], [2.286, 8.346, 5.58], [5.044, 7.531, 7.297], [0.115, 2.122, 8.808], [6.643, 6.124, 5.926], [1.769, 2.382, 1.647], [5.103, 2.068, 0.608], [2.723, 0.69, 6.098], [4.273, 6.57, 2.066], [0.002, 2.096, 3.534], [1.514, 4.412, 3.584], [2.282, 4.521, 4.86], [6.751, 6.714, 2.055], [6.794, 3.429, 7.828], [6.411, 5.773, 3.218], [6.914, 2.274, 5.349], [2.261, 5.596, 8.713], [4.345, 6.312, 6.791], [0.897, 1.889, 7.677], [4.748, 8.077, 2.498], [1.195, 8.528, 3.145], [3.159, 0.307, 8.717], [3.824, 0.243, 2.2], [5.031, 2.559, 3.362], [3.13, 7.524, 4.602], [7.12, 4.426, 9.003], [8.471, 8.274, 0.957], [8.189, 5.544, 0.041], [8.798, 7.102, 4.768], [2.93, 3.328, 7.178], [4.867, 0.326, 4.651], [4.888, 3.944, 5.544], [8.347, 4.171, 2.167], [0.476, 4.952, 6.796], [2.133, 8.38, 0.314]], "H": [[6.118, 4.827, 0.181], [9.0, 8.267, 7.6], [5.559, 8.978, 8.848], [2.374, 2.211, 4.045], [4.444, 4.449, 0.23]]}}, "run_times": ["melt and quenches on learned NEPs in LAMMPS, and an anneal on PET-MAD-S 1.6, 6 runs (102 to 105 atoms): 5,674 to 7,021 s each on 4 vCPUs (AMD EPYC).", "r²SCAN+rVV10 relaxation in VASP, 6 runs (102 to 105 atoms): 417 to 928 s each on 16 vCPUs (AMD EPYC, Intel Xeon).", "r²SCAN response to a field in VASP, with no result: 2,824 s on 16 vCPUs (AMD EPYC).", "r²SCAN+rVV10 elastic constants in VASP, 5 runs (102 to 105 atoms): 599 to 2,448 s each on 16 vCPUs (AMD EPYC, Intel Xeon).", "HSE06 levels in VASP, 4 runs (102 to 105 atoms): 49 to 72 s each on 16 vCPUs (AMD EPYC, Intel Xeon).", "r²SCAN optical spectrum in VASP, 4 runs (102 to 105 atoms): 178 to 481 s each on 16 vCPUs (AMD EPYC, Intel Xeon).", "r²SCAN response to a field in VASP, 3 runs (102 to 105 atoms): 467 to 970 s each on 16 vCPUs (AMD EPYC, Intel Xeon).", "r²SCAN+rVV10 force constants in VASP, 3 runs (102 to 105 atoms): 472 to 587 s each on 16 vCPUs (AMD EPYC, Intel Xeon).", "r²SCAN+rVV10 elastic constants in VASP, with no result: 302 s on 16 vCPUs (Intel Xeon)."]}